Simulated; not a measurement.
{"series": "Loss of H from MH3F as a radical, in the gas", "what_changes": "the central atom, M", "about": "These values are gathered from the members' own records, and the series may have further members that aren't given here. A pair of members is compared in the methods that have both. The methods disagree on it if two put it in opposite orders, each by more than any stated margin, and it's otherwise too close to tell if one is within that margin. Signs are counted likewise. A percentage is null where the mean size is within the margin. Agreement between methods doesn't show that they're right.", "quantities": [{"quantity": "the reaction's enthalpy at 298 K, in kJ/mol", "methods_and_checks": ["Single points, in Gaussian bases, on PBE0-D3(BJ) structures, with shared vibrational and spin–orbit terms. CCSD(T) is in a triple-zeta basis, with MP2's correction to quadruple zeta. A member may never have been made. The check that follows covers only the members that are marked as within it. On 36 measured main-group bond enthalpies (nearly all to H, halogens or alkyls, and none of them to Ga or In), ωB97M-V is off by a mean of 10 kJ/mol (3.1%), and passes the marks that were set beforehand."], "members": [{"member": "CH3F", "note": "It's within the check.", "ωB97M-V": 420.3, "PBE0-D3(BJ)": 405.8, "r²SCAN-D4": 400.1, "ωB97M(2)": 422.6, "CCSD(T)": 421.8}, {"member": "SiH3F", "note": "It's within the check.", "ωB97M-V": 395.2, "PBE0-D3(BJ)": 372.8, "r²SCAN-D4": 374.3, "ωB97M(2)": 395.0, "CCSD(T)": 394.9}, {"member": "GeH3F", "note": "It's within the check.", "ωB97M-V": 349.1, "PBE0-D3(BJ)": 339.6, "r²SCAN-D4": 340.9, "ωB97M(2)": 355.5, "CCSD(T)": 359.0}, {"member": "SnH3F", "note": "It's within the check.", "ωB97M-V": 313.5, "PBE0-D3(BJ)": 302.2, "r²SCAN-D4": 301.7, "ωB97M(2)": 316.4, "CCSD(T)": 318.2}], "agreement": {"margin": 4.0, "all methods": {"on_each_member's_sign": {"agree": 4, "disagree": 0}, "on_each_pair's_order": {"agree": 6, "disagree": 0}}, "PBE0-D3(BJ) against ωB97M-V": {"on_each_member's_sign": {"agree": 4, "disagree": 0}, "on_each_pair's_order": {"agree": 6, "disagree": 0}, "mean_difference": -14.4, "mean_absolute_difference_as_percent_of_the_mean_size": 3.9, "mean_absolute_difference_in_changes_between_members_as_percent_of_their_mean_size": 11.4}, "r²SCAN-D4 against ωB97M-V": {"on_each_member's_sign": {"agree": 4, "disagree": 0}, "on_each_pair's_order": {"agree": 6, "disagree": 0}, "mean_difference": -15.3, "mean_absolute_difference_as_percent_of_the_mean_size": 4.1, "mean_absolute_difference_in_changes_between_members_as_percent_of_their_mean_size": 12.7}, "ωB97M(2) against ωB97M-V": {"on_each_member's_sign": {"agree": 4, "disagree": 0}, "on_each_pair's_order": {"agree": 6, "disagree": 0}, "mean_difference": 2.85, "mean_absolute_difference_as_percent_of_the_mean_size": 0.8, "mean_absolute_difference_in_changes_between_members_as_percent_of_their_mean_size": 5.6}, "CCSD(T) against ωB97M-V": {"on_each_member's_sign": {"agree": 4, "disagree": 0}, "on_each_pair's_order": {"agree": 6, "disagree": 0}, "mean_difference": 3.95, "mean_absolute_difference_as_percent_of_the_mean_size": 1.1, "mean_absolute_difference_in_changes_between_members_as_percent_of_their_mean_size": 9.2}}}, {"quantity": "the length of the bond that breaks, in Å", "methods_and_checks": ["Relaxed in PBE0-D3(BJ), in the DFT code. On 33 measured gas-phase bond lengths, PBE0-D3(BJ) is off by a mean of 0.009 Å (0.5%), and passes the marks that were set beforehand."], "members": [{"member": "CH3F", "PBE0-D3(BJ)": 1.091}, {"member": "SiH3F", "PBE0-D3(BJ)": 1.481}, {"member": "GeH3F", "PBE0-D3(BJ)": 1.524}, {"member": "SnH3F", "PBE0-D3(BJ)": 1.703}]}]}